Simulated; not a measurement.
{"formula": "SrAg2InSn", "space_group": "Imm2", "property": "orbital make-up of the electronic states", "method": {"name": "r²SCAN, with Löwdin's projections of the states", "program": "our DFT code", "known_error": "In our tests on 61 crystals, our DFT code and VASP agreed within 0.05 eV on a centre and 1 point on a share nine times in ten, but another choice of orbitals often changes a share by 10 to 60% of itself, and typically moves a centre by 0.1 eV, or by 0.3 for an early metal's d and 0.7 for a metal's p."}, "notes": ["Our DFT code projects the states on free atoms' orbitals, made orthogonal by Löwdin's method, and our own script averages over energy, so counts and shares are approximate.", "A shell's centre is the mean energy of the middle 80% of its filled states, over all its element's atoms, and its marks are the means around their 10% and 90% points. Its count includes its share of the bonds, so a formally empty shell has one too.", "Energies are from the Fermi level, and states are counted down to −12 eV, or −17 for In 5s, In 5p, Sn 5s and Sn 5p. A shell may have gaps between its marks, so its centre is a mean and needn't be a level. Weight in a distant band can pull a mark far out, and the centre too.", "Densities of states are of both spins, and are converged to about 5%, except beside narrow peaks and in dips. Those at the Fermi level are averaged over about 0.1 eV, so beside a steep edge they take in its tail.", "The rest of the states lies in shells that aren't named, such as most elements' outer s, or in no orbital, as between the atoms. Most metals' empty p shells aren't projected on, so their neighbours' counts and shares take in part of that weight.", "The empty d shell of Sr is projected on for the shares, and not for the counts.", "The d shell of Sr is wide enough to take in part of the neighbours' states, so its weight at the Fermi level can be too high.", "These states are calculated without spin–orbit coupling, which would split In 5p and Sn 5p."], "values": {"filled_shells": {"Ag 4d": {"electrons_per_atom": 9.8, "centre_eV": -4.92, "lower_mark_eV": -5.6, "upper_mark_eV": -4.0}, "In 5s": {"electrons_per_atom": 1.4, "centre_eV": -5.5, "lower_mark_eV": -8.7, "upper_mark_eV": -1.5}, "In 5p": {"electrons_per_atom": 2.5, "centre_eV": -2.66, "lower_mark_eV": -6.7, "upper_mark_eV": -0.6}, "Sn 5s": {"electrons_per_atom": 1.5, "centre_eV": -7.45, "lower_mark_eV": -9.0, "upper_mark_eV": -2.6}, "Sn 5p": {"electrons_per_atom": 3.4, "centre_eV": -2.39, "lower_mark_eV": -5.6, "upper_mark_eV": -0.4}}, "states_at_the_fermi_level_per_eV_per_atom": 0.4, "mean_states_per_eV_per_atom_in_ranges_from_the_fermi_level": {"−1.5 to 0 eV": 0.43, "−0.3 to 0 eV": 0.43, "0 to 0.3 eV": 0.35, "0 to 1.5 eV": 0.29}, "shares_at_the_fermi_level_percent": {"Sr 4d": 26, "Sn 5p": 25, "In 5p": 17, "Ag 4d": 5, "In 5s": 3, "Sn 5s": 2, "the rest": 22}, "states_at_the_fermi_level_per_eV_per_atom_of_its_element": {"Sr 4d": 0.52, "Ag 4d": 0.047, "In 5s": 0.063, "In 5p": 0.34, "Sn 5s": 0.035, "Sn 5p": 0.51}}, "structure": {"cell": {"a": 4.547, "b": 4.708, "c": 11.974}, "sites": [["Sr", "2a", 0, 0, 0], ["Ag", "2a", 0, 0, 0.3836], ["Ag", "2b", 0, 0.5, 0.7395], ["In", "2b", 0, 0.5, 0.2609], ["Sn", "2a", 0, 0, 0.6102]], "relaxed_in": "r²SCAN", "starting_structure": "a calculated one from the Alexandria database"}, "ground_state": {"method": "r²SCAN", "program": "our DFT code", "energy_above_hull_meV_per_atom": 39, "magnetic_order": "none"}, "notes_on_the_results": {"notes": ["Within 1.5 eV of the Fermi level the density of states, per eV and atom and averaged over about 0.1 eV, is highest (0.46) at −0.80 eV. Within 1.5 eV of the Fermi level it is lowest (0.21) at +1.40 eV."]}, "run_times": {"this_property": ["Our DFT code, r²SCAN single point with density of states, 2 runs (5 atoms, 8×8×8 k-mesh, 16×16×16 k-mesh for the density of states): 35 to 37 s each on 16 vCPUs (AMD EPYC).", "Of these, the runs added for the analysis of the shells (methods run: r²SCAN) used 9.9 vCPU-minutes.", "Of these, the runs added for the analysis of the Fermi level (methods run: r²SCAN) used 9.3 vCPU-minutes.", "A calculation may also rest on runs that weren't added for it."]}}